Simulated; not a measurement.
{"formula": "BAs", "crystal": "BAs", "space_group": "F-43m", "property": "how much a point defect lowers the lattice thermal conductivity", "of": {"defect": "Zn on B's site", "site": "4a (0, 0, 0)", "charge": -1, "unpaired_electrons": 0, "guest's_distance_from_that_site_in_r²SCAN_Å": 0.0, "masses_amu": {"Zn": 65.4, "B": 10.8}, "1e20_per_cm3_as_percent_of_the_atoms": 0.14}, "series": ["Defects on B's site in BAs, at a charge of −1, as scatterers of heat", "Zn on B's site in BAs, at each charge, as a scatterer of heat", "Zn on B's site in different crystals, at a charge of −1, as a scatterer of heat"], "method": {"programs": "VASP 6.6.1 for the forces, phono3py 4.13 for three-phonon scattering and the Boltzmann equation, FourPhonon 1.3 for four-phonon scattering, and our own scripts for the sum over the three lowest branches, isotope scattering (by Tamura's formula), relaxations, force constants and T-matrix", "steps": ["The defect's spin and starting structure were taken from a separate search of ours in VASP, among several structures. By that search's energies in r²SCAN, set against HSE06's band edges, this is its stable charge for Fermi levels from 0.26 to 1.83 eV above the valence-band top, in a gap of 1.83 eV.", "It was relaxed in r²SCAN in supercells of 64 and 216 sites, and from r²SCAN's structure in HSE06 and in PBEsol in 64, each at that method's own lattice constants, in a uniform background charge. Since one k-point can distort a defect in the small supercell, r²SCAN relaxed it there with 4 symmetric ones, and the force that one alone then leaves was taken out of the other two methods' relaxations. Its distances and stretching constants are given for the large supercell in r²SCAN, and for the small one in the other two.", "In each of those, force constants were calculated for the guest and its first neighbours, and for any far-moved or spin-bearing atoms and their neighbours, by moves of ±0.02 Å, with symmetry used for equivalent atoms. In r²SCAN's small supercell that was done for the nearest 17 atoms, out to about the second neighbours, and every method takes the outer ones' part from there. HSE06 and PBEsol take the change from the small supercell to the large one from r²SCAN. Further out, to about 9 Å, the change in the force constants comes from the defect's strain and the pure crystal's third-order constants.", "Each phonon's rate of scattering is the T-matrix's, which holds to all orders for one defect in an endless crystal (after Mingo and others, 2010). It's averaged over the defect's orientations, multiplied by the concentration, and added to the phonon's other rates. A rate that is given for a frequency is a weighted mean over the phonons within about 12% of it, each scaled to it as the fourth power (or within about 20% and as the square, for the pure crystal's). So near a sharp resonance it can be far from the rate at that very frequency. Mass and bonds interfere, so their separate parts don't add up to the whole. A resonance here is a frequency at which one scattering channel's phase shift rises through an odd multiple of π/2, where that channel scatters as strongly as it can. It may be sharp or very broad, and is counted only if the shift goes on by at least 0.1π before it falls back. The shifts are found with the crystal's spectrum smoothed over about 0.2% of its highest frequency, so a resonance that needs a sharper feature of that spectrum, such as a flat band's edge, isn't counted. In 200 tests on coarser grids of frequencies and wavevectors, 96% gave the same result within 3%. In the others the lowest resonance moved by up to 60%, or was found on only one grid.", "The pure crystal was relaxed in each method, at 0 K and with no thermal expansion. HSE06's was relaxed in r²SCAN with the hybrid's change in the forces and stress added, as found in a supercell of 64 atoms.", "Its harmonic force constants come from moving each atom by ±0.02 Å, in r²SCAN in a supercell of 216 atoms. HSE06's and PBEsol's are those, plus the method's own difference from r²SCAN in 64 atoms. Each supercell has one k-point, away from Γ, and a cutoff of 420 eV. The dipoles' long-range part has VASP's Born charges in PBEsol, and the electronic permittivity in r²SCAN from our DFT code.", "Its third- and fourth-order constants were fitted to the forces in small, randomly shaken supercells, in r²SCAN and in PBEsol. HSE06 has no fit of its own. It takes r²SCAN's, with the third order multiplied by 1.04, the ratio of the two methods' cubic forces in one shaken supercell.", "The conductivity is the lattice's alone, with three-phonon, four-phonon and natural isotope scattering, and is a mean over directions unless one is named. Relaxation times were summed over a mesh of 29,791 wavevectors, except in the three lowest branches, which our own script summed over 6,000 distinct ones that crowd towards Γ. There the three- and four-phonon rates are interpolated, with the three-phonon ones near Γ calculated on meshes two and four times as fine. For longer waves than were calculated, both are taken to fall as the square of the frequency. What the full solution of the Boltzmann equation adds to the relaxation times' result was taken from a mesh of 9,261 wavevectors, and the tunnelling between branches was added."], "known_error": "This method missed our pass mark against measurements at 300 K. For 11 impurities that give few free carriers, r²SCAN's added thermal resistivity is typically off by a factor of 1.6, either way, where the mark was 1.5. The worst three are off by 2.5 to 3, and the conductivity itself typically by 22%. Of 21 pairs of their samples that differ clearly, 15 are in the right order. A twelfth impurity gave no result. It's much worse for dopants that give free carriers. For five in Si, 3C-SiC and GaN, the measured added resistivity is typically four times r²SCAN's, and can be far more, probably because the carriers' own scattering is left out. So these values aren't those of a crystal with that many free carriers. The change in the force constants is cut off beyond the nearest atoms, in every method alike. Against r²SCAN's own forces for a frozen sound wave, on ten dopants, that put the bonds' part of the scattering off by about 10% in the middle of the acoustic band, and by a typical factor of 1.5 (2.7 at worst) at the lowest frequencies tested, either way. Against published calculations of 12 defects, r²SCAN's added resistivity is within 40% for nine. For three shallow dopants it's about two to four times smaller than theirs, which we haven't explained."}, "results": {"r²SCAN": {"mean_conductivity_at_300_K_without_free_carriers_W_per_m_K": {"pure": 1450, "1e17 per cm³": 1410, "1e18 per cm³": 1190, "1e19 per cm³": 544, "1e20 per cm³": 150, "1e21 per cm³": 50.6}, "defects_per_cm3_that_lower_it_by": {"a tenth": 4.9e+17, "half": 5.4e+18}, "with_1e20_defects_per_cm3": {"fall_at_300_K_percent": 90, "added_thermal_resistivity_at_300_K_m_K_per_kW": 6.0, "conductivity_at_300_K_with_part_of_the_scattering_W_per_m_K": {"the change of mass alone": 255, "the change of the bonds alone": 202}, "other_conductivities_W_per_m_K": {"at 200 K": {"pure": 2620, "with_defects": 201}, "at 400 K": {"pure": 882, "with_defects": 127}, "at 600 K": {"pure": 435, "with_defects": 99.9}, "with boundaries that limit free paths to 20 nm, at 300 K": {"pure": 24.7, "with_defects": 18.5}, "with boundaries that limit free paths to 100 nm, at 300 K": {"pure": 111, "with_defects": 48.6}, "with boundaries that limit free paths to 1000 nm, at 300 K": {"pure": 617, "with_defects": 94.2}}, "below_which_half_of_the_heat_is_carried_by_relaxation_times_at_300_K": {"frequency_THz": {"pure": 5.7}, "free_path_nm": {"pure": 870}}, "mean_scattering_rates_of_phonons_at_300_K_per_ns": {"1.5 THz": {"by_the_defects": 0.31, "by_their_mass_alone": 0.13, "by_their_bonds_alone": 0.14, "in_the_pure_crystal": 3.8}, "2 THz": {"by_the_defects": 1.3, "by_their_mass_alone": 0.49, "by_their_bonds_alone": 0.47, "in_the_pure_crystal": 7.9}, "3 THz": {"by_the_defects": 34, "by_their_mass_alone": 4.0, "by_their_bonds_alone": 3.6, "in_the_pure_crystal": 8.1}, "4 THz": {"by_the_defects": 110, "by_their_mass_alone": 30, "by_their_bonds_alone": 45, "in_the_pure_crystal": 4.7}, "6 THz": {"by_the_defects": 60, "by_their_mass_alone": 21, "by_their_bonds_alone": 54, "in_the_pure_crystal": 3.8}, "8 THz": {"by_the_defects": 36, "by_their_mass_alone": 12, "by_their_bonds_alone": 26, "in_the_pure_crystal": 9.2}}}, "lowest_resonance": {"frequency_THz": 3.6}, "the_guest's_neighbours": [{"to": "4 As", "distance_Å": 2.27, "stretching_constant_eV_per_Å2": 10.4}], "B's_neighbours_in_the_pure_crystal": [{"to": "4 As", "distance_Å": 2.07, "stretching_constant_eV_per_Å2": 8.2}], "principal_stiffnesses_against_moving_that_atom_alone_eV_per_Å2": {"Zn": [15.0, 15.0, 15.0], "B in the pure crystal": [16.8, 16.8, 16.8]}}, "HSE06": {"mean_conductivity_at_300_K_without_free_carriers_W_per_m_K": {"pure": 1620, "1e17 per cm³": 1580, "1e18 per cm³": 1300, "1e19 per cm³": 570, "1e20 per cm³": 154, "1e21 per cm³": 51.2}, "defects_per_cm3_that_lower_it_by": {"a tenth": 4.4e+17, "half": 4.8e+18}, "with_1e20_defects_per_cm3": {"fall_at_300_K_percent": 90, "added_thermal_resistivity_at_300_K_m_K_per_kW": 5.9, "conductivity_at_300_K_with_part_of_the_scattering_W_per_m_K": {"the change of mass alone": 274, "the change of the bonds alone": 202}, "other_conductivities_W_per_m_K": {"at 200 K": {"pure": 2810, "with_defects": 207}, "at 400 K": {"pure": 1010, "with_defects": 130}, "at 600 K": {"pure": 505, "with_defects": 104}, "with boundaries that limit free paths to 20 nm, at 300 K": {"pure": 25.3, "with_defects": 18.7}, "with boundaries that limit free paths to 100 nm, at 300 K": {"pure": 114, "with_defects": 48.9}, "with boundaries that limit free paths to 1000 nm, at 300 K": {"pure": 657, "with_defects": 94.9}}, "below_which_half_of_the_heat_is_carried_by_relaxation_times_at_300_K": {"frequency_THz": {"pure": 5.8}, "free_path_nm": {"pure": 960}}, "mean_scattering_rates_of_phonons_at_300_K_per_ns": {"1.5 THz": {"by_the_defects": 0.33, "by_their_mass_alone": 0.13, "by_their_bonds_alone": 0.16, "in_the_pure_crystal": 3.2}, "2 THz": {"by_the_defects": 1.4, "by_their_mass_alone": 0.46, "by_their_bonds_alone": 0.54, "in_the_pure_crystal": 6.8}, "3 THz": {"by_the_defects": 41, "by_their_mass_alone": 3.8, "by_their_bonds_alone": 4.1, "in_the_pure_crystal": 7.6}, "4 THz": {"by_the_defects": 110, "by_their_mass_alone": 28, "by_their_bonds_alone": 55, "in_the_pure_crystal": 4.7}, "6 THz": {"by_the_defects": 64, "by_their_mass_alone": 22, "by_their_bonds_alone": 60, "in_the_pure_crystal": 3.5}, "8 THz": {"by_the_defects": 40, "by_their_mass_alone": 11, "by_their_bonds_alone": 29, "in_the_pure_crystal": 8.4}}}, "lowest_resonance": {"frequency_THz": 3.5}, "the_guest's_neighbours": [{"to": "4 As", "distance_Å": 2.26, "stretching_constant_eV_per_Å2": 11.0}], "B's_neighbours_in_the_pure_crystal": [{"to": "4 As", "distance_Å": 2.06, "stretching_constant_eV_per_Å2": 8.9}], "principal_stiffnesses_against_moving_that_atom_alone_eV_per_Å2": {"Zn": [15.0, 15.0, 15.0], "B in the pure crystal": [17.8, 17.8, 17.8]}}, "PBEsol": {"mean_conductivity_at_300_K_without_free_carriers_W_per_m_K": {"pure": 1250, "1e17 per cm³": 1230, "1e18 per cm³": 1060, "1e19 per cm³": 523, "1e20 per cm³": 151, "1e21 per cm³": 50.2}, "defects_per_cm3_that_lower_it_by": {"a tenth": 6.1e+17, "half": 6.8e+18}, "with_1e20_defects_per_cm3": {"fall_at_300_K_percent": 88, "added_thermal_resistivity_at_300_K_m_K_per_kW": 5.8, "conductivity_at_300_K_with_part_of_the_scattering_W_per_m_K": {"the change of mass alone": 258, "the change of the bonds alone": 197}, "other_conductivities_W_per_m_K": {"at 200 K": {"pure": 2250, "with_defects": 203}, "at 400 K": {"pure": 770, "with_defects": 126}, "at 600 K": {"pure": 382, "with_defects": 98.4}, "with boundaries that limit free paths to 20 nm, at 300 K": {"pure": 24.3, "with_defects": 18.2}, "with boundaries that limit free paths to 100 nm, at 300 K": {"pure": 108, "with_defects": 47.9}, "with boundaries that limit free paths to 1000 nm, at 300 K": {"pure": 569, "with_defects": 93.4}}, "below_which_half_of_the_heat_is_carried_by_relaxation_times_at_300_K": {"frequency_THz": {"pure": 5.4}, "free_path_nm": {"pure": 840}}, "mean_scattering_rates_of_phonons_at_300_K_per_ns": {"1.5 THz": {"by_the_defects": 0.39, "by_their_mass_alone": 0.15, "by_their_bonds_alone": 0.17, "in_the_pure_crystal": 3.5}, "2 THz": {"by_the_defects": 1.7, "by_their_mass_alone": 0.55, "by_their_bonds_alone": 0.61, "in_the_pure_crystal": 7.3}, "3 THz": {"by_the_defects": 89, "by_their_mass_alone": 5.0, "by_their_bonds_alone": 5.4, "in_the_pure_crystal": 6.9}, "4 THz": {"by_the_defects": 85, "by_their_mass_alone": 34, "by_their_bonds_alone": 82, "in_the_pure_crystal": 4.9}, "6 THz": {"by_the_defects": 53, "by_their_mass_alone": 16, "by_their_bonds_alone": 45, "in_the_pure_crystal": 4.0}, "8 THz": {"by_the_defects": 34, "by_their_mass_alone": 8.8, "by_their_bonds_alone": 26, "in_the_pure_crystal": 11}}}, "lowest_resonance": {"frequency_THz": 3.3}, "the_guest's_neighbours": [{"to": "4 As", "distance_Å": 2.26, "stretching_constant_eV_per_Å2": 10.7}], "B's_neighbours_in_the_pure_crystal": [{"to": "4 As", "distance_Å": 2.07, "stretching_constant_eV_per_Å2": 8.4}], "principal_stiffnesses_against_moving_that_atom_alone_eV_per_Å2": {"Zn": [14.5, 14.5, 14.5], "B in the pure crystal": [16.6, 16.6, 16.6]}}}, "agreement": "At 300 K, 1e20 of these defects per cm³ lower the mean conductivity by 90% in r²SCAN, 90% in HSE06 and 88% in PBEsol. So the methods agree closely on the added resistivity, whose largest value is 1.02 times the smallest. Beside that of the B that it replaces, the guest's mean stiffness is 11% lower in r²SCAN, 16% lower in HSE06 and 13% lower in PBEsol. In every method the changes of mass and of the bonds scatter about equally. The lowest resonance is at 3.6 THz in r²SCAN, 3.5 THz in HSE06 and 3.3 THz in PBEsol.", "structure": {"host": {"cell_in_Å": {"r²SCAN": {"a": 4.787}, "HSE06": {"a": 4.768}, "PBEsol": {"a": 4.778}}, "sites_in_r²SCAN": [["B", "4a", 0.0, 0.0, 0.0], ["As", "4c", 0.25, 0.25, 0.25]], "starting_structure": "a measured one from the Crystallography Open Database"}, "the_guest's_place_in_r²SCAN_as_fractions_of_the_cell": [0.0, 0.0, 0.0], "nearby_atoms_in_r²SCAN_in_Å_from_the_guest_with_x_along_a_and_y_in_the_plane_of_a_and_b": [["Zn", 0.0, 0.0, 0.0], ["As", 1.31, 1.31, 1.31], ["As", -1.31, -1.31, 1.31], ["As", -1.31, 1.31, -1.31], ["As", 1.31, -1.31, -1.31], ["B", 2.43, 2.43, 0.02], ["B", -2.43, -2.43, 0.02], ["B", -2.43, 0.02, -2.43], ["B", -0.02, 2.43, -2.43], ["B", 2.43, 0.02, 2.43], ["B", -0.02, -2.43, 2.43], ["B", 2.43, -2.43, -0.02], ["B", 0.02, -2.43, -2.43], ["B", 2.43, -0.02, -2.43], ["B", -2.43, 2.43, -0.02], ["B", -2.43, -0.02, 2.43], ["B", 0.02, 2.43, 2.43]]}, "notes": {"on all the methods": ["These values are for this defect alone, spread at random, with no clusters or precipitates. The higher concentrations may be far more than the crystal can dissolve.", "A charged defect comes with free carriers or with other defects that balance its charge, and their own scattering is left out, as is any heat that carriers conduct. For a shallow dopant, the free carriers can scatter more than the dopant does.", "Spin–orbit coupling is left out.", "In r²SCAN, the added resistivity at 1e20 per cm³ changes by 3.9% without the finest mesh of wavevectors, by relaxation times, and by 0.18% if the second neighbours' own force constants come from the strain alone.", "The pure crystal's own force constants and scattering rates were calculated once beforehand, in 80 core-hours, which the runs below leave out.", "VASP prints its BRMIX warning once in a charged cell's first, rough run, since that starts from neutral atoms' density. That one is harmless."]}, "run_times": ["r²SCAN relaxation in VASP, 2 runs (64 to 216 atoms): 265 to 777 s each on 32 vCPUs (AMD EPYC).", "r²SCAN relaxation in VASP (64 atoms): 114 s on 16 vCPUs (AMD EPYC).", "r²SCAN force constants in VASP (64 atoms): 496 s on 16 vCPUs (AMD EPYC).", "the change in the force constants, and the supercell's stability, 4 runs: 1 to 2 s each on 4 vCPUs (AMD EPYC, Intel Xeon).", "r²SCAN force constants in VASP (216 atoms): 1,272 s on 32 vCPUs (AMD EPYC).", "the T-matrix, and the Boltzmann equation in phono3py, 3 runs: 274 to 388 s each on 16 vCPUs (Intel Xeon).", "the scattering's phase shifts, for any resonances, 3 runs: 56 to 102 s each on 16 vCPUs (AMD EPYC, Intel Xeon).", "HSE06 relaxation in VASP (64 atoms): 297 s on 16 vCPUs (AMD EPYC).", "HSE06 force constants in VASP (64 atoms): 826 s on 16 vCPUs (AMD EPYC).", "PBEsol relaxation in VASP (64 atoms): 42 s on 16 vCPUs (AMD EPYC).", "PBEsol force constants in VASP (64 atoms): 115 s on 16 vCPUs (Intel Xeon)."]}